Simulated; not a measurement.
{"formula": "BiScO3", "space_group": "Pnma", "property": "dielectric response", "method": {"name": "r²SCAN perturbation theory, at 0 K", "program": "dft", "known_error": "In our tests of r²SCAN on salts of Pb or Bi, without spin–orbit coupling, the static permittivity was typically 17% from the measured one and up to 68% (12 crystals), and no electronic permittivity under 10 was compared with a measurement."}, "notes": ["The indices and the reflectance, at normal incidence, hold well below the gap and above the vibrations, and the polarisability is by Clausius and Mossotti's relation. A single permittivity is a mean over directions, and the single index and the reflectance follow from the mean electronic permittivity. The principal indices are listed lowest first, and the birefringence is their spread.", "Tensors have x along a and y in the plane of a and b, and a Born tensor is that of the atom at its site's listed position, with a row for each direction of the field. An element's sites are numbered in the structure's order.", "The listed frequencies are harmonic, at Γ and transverse, with each degenerate set given once. Stability away from Γ wasn't calculated.", "The remaining notes are on the crystal's structure and ground state.", "With spin–orbit coupling a gap in r²SCAN is usually too narrow, so it needn't be nearer the real one than the gap without."], "caution": "The crystal's structure or ground state is in some doubt; see the notes after the results.", "values": {"static_permittivity": 39.7, "electronic_permittivity": 5.27, "ionic_permittivity": 34.4, "refractive_index": 2.3, "principal_refractive_indices": [2.237, 2.302, 2.345], "birefringence": 0.107, "reflectance_below_the_gap": 0.154, "electronic_polarisability_Å3_per_formula_unit": 9.65, "static_permittivity_tensor": [[35.6, 0, 0], [0, 62.4, 0], [0, 0, 21.1]], "electronic_permittivity_tensor": [[5.5, 0, 0], [0, 5.3, 0], [0, 0, 5.01]], "born_charges_e": [{"site": "Bi1", "mean": 4.16, "tensor": [[4.53, 0, -0.48], [0, 4.08, 0], [-0.38, 0, 3.87]]}, {"site": "Bi2", "mean": 3.9, "tensor": [[4.41, 0, -0.29], [0, 3.93, 0], [-0.31, 0, 3.35]]}, {"site": "Bi3", "mean": 4.05, "tensor": [[4.49, 0.02, -0.4], [0.02, 4.02, -0.29], [-0.36, -0.35, 3.63]]}, {"site": "Sc1", "mean": 4.15, "tensor": [[4.14, -0.31, 0.76], [-0.86, 4.12, 0.45], [0.37, 0.9, 4.19]]}, {"site": "Sc2", "mean": 3.98, "tensor": [[4.19, -0.12, -0.02], [-0.79, 3.99, 0.02], [-0.02, 0.04, 3.76]]}, {"site": "O1", "mean": -2.74, "tensor": [[-2.77, 0, 0.43], [0, -3.0, 0], [0.04, 0, -2.46]]}, {"site": "O2", "mean": -2.65, "tensor": [[-2.81, 0, 0.51], [0, -2.88, 0], [0.11, 0, -2.28]]}, {"site": "O3", "mean": -2.73, "tensor": [[-2.93, -0.63, 0.48], [-0.64, -2.48, -0.34], [0.56, -0.02, -2.79]]}, {"site": "O4", "mean": -2.67, "tensor": [[-2.94, -0.57, -0.35], [-0.6, -2.66, 0.28], [-0.4, -0.01, -2.42]]}, {"site": "O5", "mean": -2.71, "tensor": [[-2.79, -0.08, 0.46], [-0.07, -2.96, -0.02], [0.06, 0.13, -2.38]]}, {"site": "O6", "mean": -2.71, "tensor": [[-2.85, -0.57, 0.5], [-0.59, -2.52, -0.34], [0.57, 0.03, -2.75]]}, {"site": "O7", "mean": -2.7, "tensor": [[-3.0, 0.63, -0.31], [0.61, -2.59, -0.25], [-0.33, -0.01, -2.51]]}], "infrared_active_frequencies_cm-1": [44, 45, 57, 58, 67, 67, 73, 73, 75, 81, 85, 88, 89, 93, 99, 104, 106, 115, 128, 138, 151, 160, 175, 185, 209, 213, 217, 226, 227, 232, 244, 251, 264, 264, 265, 267, 271, 276, 278, 280, 287, 289, 301, 303, 305, 307, 318, 327, 332, 334, 344, 347, 349, 355, 367, 368, 371, 373, 380, 380, 395, 401, 401, 409, 424, 429, 431, 439, 444, 445, 447, 465, 470, 491, 493, 503, 510, 516, 522, 526, 540, 547, 549, 587, 604, 639, 646, 648, 657], "permittivity_that_each_adds": [10.3, 0.02, 3.97, 0.01, 0.46, 3.22, 0.61, 0.05, 0.2, 0.09, 0.02, 0.24, 0.16, 0.02, 0.27, 0.01, 0.03, 0.0, 0.15, 0.92, 0.15, 1.99, 0.01, 0.01, 0.04, 0.05, 0.01, 0.07, 0.21, 0.12, 0.23, 1.43, 0.13, 0.01, 0.01, 0.03, 0.09, 0.02, 0.0, 0.02, 1.74, 0.48, 0.06, 0.46, 0.36, 0.69, 0.94, 0.02, 0.0, 0.75, 0.11, 0.15, 0.59, 0.38, 0.19, 0.1, 0.12, 0.18, 0.17, 0.06, 0.01, 0.37, 0.04, 0.0, 0.45, 0.02, 0.17, 0.01, 0.01, 0.02, 0.06, 0.04, 0.0, 0.0, 0.0, 0.0, 0.23, 0.0, 0.04, 0.0, 0.0, 0.01, 0.0, 0.0, 0.0, 0.0, 0.0, 0.0, 0.0], "other_optical_frequencies_cm-1": [42, 43, 44, 51, 52, 52, 53, 55, 61, 61, 61, 65, 66, 71, 71, 74, 75, 83, 86, 87, 91, 91, 92, 96, 98, 98, 99, 102, 107, 111, 112, 114, 121, 124, 137, 140, 148, 153, 160, 185, 197, 202, 203, 205, 207, 212, 214, 215, 221, 227, 228, 228, 230, 239, 246, 247, 255, 259, 262, 264, 267, 270, 272, 278, 278, 279, 284, 284, 285, 291, 291, 293, 296, 298, 306, 308, 310, 315, 316, 323, 328, 334, 334, 343, 349, 354, 356, 359, 360, 361, 362, 365, 367, 367, 373, 381, 390, 394, 395, 396, 399, 402, 403, 407, 419, 421, 422, 423, 425, 426, 428, 435, 439, 442, 444, 445, 448, 452, 452, 458, 463, 463, 466, 475, 487, 488, 494, 499, 505, 510, 513, 517, 521, 523, 523, 535, 542, 547, 558, 604, 633, 636, 637, 647, 651, 651, 657, 664], "highest_polar_longitudinal_frequency_cm-1": 657}, "structure": {"cell": {"a": 11.66, "b": 16.195, "c": 5.834}, "sites": [["Bi", "4c", 0.111, 0.25, 0.1883], ["Bi", "4c", 0.3792, 0.25, 0.8206], ["Bi", "8d", 0.1349, 0.0007, 0.321], ["Sc", "8d", 0.1212, 0.1251, 0.7542], ["Sc", "8d", 0.1285, 0.6247, 0.7509], ["O", "4c", 0.1626, 0.25, 0.8207], ["O", "4c", 0.3255, 0.25, 0.1829], ["O", "8d", 0.0092, 0.1482, 0.0369], ["O", "8d", 0.015, 0.6543, 0.4661], ["O", "8d", 0.0815, 0.5007, 0.6852], ["O", "8d", 0.233, 0.1043, 0.4671], ["O", "8d", 0.2551, 0.0927, 0.9731]], "relaxed_in": "r²SCAN", "starting_structure": "a measured one from the Crystallography Open Database"}, "ground_state": {"method": "r²SCAN", "program": "dft", "energy_above_hull_meV_per_atom": 25, "magnetic_order": "none"}, "notes_on_the_results": {"notes": ["Of the 34.4 that the ions add to the mean permittivity, 10.3 comes from the vibration at 44 cm⁻¹ (kinetic energy 50% O, 33% Bi and 17% Sc), 3.97 from that at 57 cm⁻¹ (73% Bi and 21% O) and 3.22 from that at 67 cm⁻¹ (83% Bi and 12% O). The polar vibrations' mean frequency, weighted by what each adds and taken over inverse squares, is 66 cm⁻¹.", "The lowest optical vibration's kinetic energy is 72% Bi and 24% O, and the highest one's 100% O.", "The structure's symmetry forbids piezoelectricity.", "The remaining notes are on the crystal's structure and ground state.", "The ground state's band edges weren't searched for again with spin–orbit coupling, so its gap with that may be too wide.", "Without spin–orbit coupling, a wide gap in r²SCAN of an oxide of Bi is typically within about 10% of the measured edge of absorption."]}, "run_times": {"this_property": ["r²SCAN DFPT Γ-point phonons, permittivity and Born charges with their ground state (80 atoms, 8 k-points, further k-points of its own for the field's response): 9.0 min on 16 vCPUs (AMD EPYC).", "r²SCAN DFPT Γ-point phonons with their ground state (80 atoms, 40 k-points): 31 min on 16 vCPUs (AMD EPYC).", "Together these used 11 vCPU-hours."]}}